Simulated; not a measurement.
{"formula": "CsAg(BF4)2", "space_group": "R-3", "property": "relaxed structure and formation energy", "method": {"name": "r²SCAN", "program": "dft", "known_error": "On oxides and halides in our tests, it missed measured formation enthalpies by 0.07 eV per atom and volumes by 1% on average. Its competing phases and elements may have used any of our builds. Put on one zero, their energies agreed within 0.13 meV per atom in nine of ten, but about one magnetic run in fifty ended in another state."}, "notes": ["A learned potential took the relaxation's first steps, and DFT finished it. No distortion of lower symmetry was looked for, except any that an order of spins or orbitals brings, so the crystal may be unstable against one.", "The hull is built from a list of measured and predicted phases of these elements, in the same method. Most of those were relaxed by a learned potential and then loosely by DFT, which in a few left the potential's cell as it was.", "In our tests the cohesive energies of 22 transition metals missed by 0.4 eV per atom on average, and a compound carries its elements' errors in proportion.", "A label such as F1 counts that element's sites, in the structure's order.", "The formation energy is relative to bcc Cs, fcc Ag, α-rhombohedral B and F₂ molecules.", "Our list of phases has no other structure of this formula, so none was compared.", "r²SCAN puts Cu's and Ag's filled d levels too high, so such a compound's gap is typically 1 to 2 eV too narrow, and can close."], "values": {"formation_energy_eV_per_atom": -2.874, "energy_above_hull_meV_per_atom": 16, "cohesive_energy_eV_per_atom": 4.79, "band_gap_eV": 4.41, "gap_is_direct": false, "least_direct_gap_eV": 4.45, "density_g_per_cm3": 3.63, "volume_Å3_per_atom": 15.81, "magnetic_order": "none", "dimensions_of_bonding": 3, "is_polar": false, "nearest_neighbours_Å": {"B–F": 1.4, "Ag–F": 2.49, "Cs–F": 3.1}, "neighbours": {"Cs": "12 F (6 at 3.10 and 6 at 3.24 Å)", "Ag": "6 F at 2.49 Å [AgF₆ octahedron]", "B": "4 F (3 at 1.40 and 1 at 1.41 Å)", "F1": "1 B at 1.41 Å and 3 Cs at 3.10 Å", "F2": "1 B at 1.40 Å, 1 Ag at 2.49 Å (B–F–Ag 128°) and 1 Cs at 3.24 Å"}, "lowest_mixture_of_other_formulas": [{"formula": "AgBF4", "space_group": "Pnma", "share_of_atoms": 0.5, "formation_energy_eV_per_atom": -2.519, "structure_is_from": "the Materials Project"}, {"formula": "CsBF4", "space_group": "Pnma", "share_of_atoms": 0.5, "formation_energy_eV_per_atom": -3.261, "structure_is_from": "the Materials Project"}], "energy_above_that_mixture_meV_per_atom": 16}, "structure": {"cell": {"a": 5.204, "c": 24.259}, "sites": [["Cs", "3a", 0, 0, 0], ["Ag", "3b", 0, 0, 0.5], ["B", "6c", 0, 0, 0.2436], ["F", "6c", 0, 0, 0.3017], ["F", "18f", 0.0228, 0.2656, 0.7749]], "relaxed_in": "r²SCAN", "before_relaxation": {"source": "a calculated one from the Alexandria database", "space_group": "R-3", "cell": {"a": 5.332, "c": 24.657}, "sites": [["Cs", "3a", 0, 0, 0], ["Ag", "3b", 0, 0, 0.5], ["B", "6c", 0, 0, 0.2448], ["F", "6c", 0, 0, 0.3026], ["F", "18f", 0.0121, 0.2577, 0.7736]]}}, "notes_on_the_results": {"notes": ["Through its 6 F, Ag shares corners with 6 B. Through its 4 F, B shares corners with 3 Ag. That count leaves out Cs.", "No moments survive from a start with parallel spins.", "The band gap is indirect, from the zone-boundary point k = (0.5, 0, 0.5) to Γ. The least direct gap lies at Γ. Here k is in the reciprocal axes of the conventional cell."]}, "run_times": {"relaxation_and_ground_state": ["The learned potential PET-MAD, first guess at the structure, which DFT may not use (12 atoms): 13 s on 4 vCPUs (AMD EPYC).", "r²SCAN single point (12 atoms, 49 k-points, spin-polarised): 9 s on 4 vCPUs (Intel Xeon).", "r²SCAN relaxation (12 atoms, 49 k-points, 8 steps): 21 s on 4 vCPUs (Intel Xeon).", "r²SCAN relaxation (12 atoms, 196 k-points, 2 steps): 7 s on 16 vCPUs (Intel Xeon).", "r²SCAN single point with band energies, 2 runs (12 atoms, 49 k-points): 7 s (bands at 10 k-points) and 16 s (bands at 47 k-points) on 4 vCPUs (Intel Xeon).", "Together these used 6.3 vCPU-minutes."]}}